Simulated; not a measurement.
{"formula": "YB3O6", "space_group": "Ibam", "property": "electric field gradients and quadrupole couplings", "method": {"name": "r²SCAN", "program": "dft", "known_error": "In our tests on 74 crystals, 83 quadrupole couplings of various elements lay typically 10% from the measured ones, and within 25% four times in five, though small ones can be far off."}, "notes": ["The gradients are for atoms at rest. Vzz is the tensor's principal value of largest size. A coupling is the size of eQVzz/h, for the isotope's tabulated quadrupole moment Q (Stone, IAEA, INDC(NDS)-0833, 2021). A site's number counts its element's sites in the structure's order.", "The remaining notes are on the crystal's structure and ground state.", "The gap in r²SCAN is typically 20 to 30% too narrow, by our tests."], "caution": "Some of these results are doubtful; see the notes after them.", "structure": {"cell": {"a": 6.062, "b": 8.327, "c": 7.759}, "sites": [["Y", "4a", 0, 0, 0.25], ["B", "4b", 0.5, 0, 0.25], ["B", "8j", 0.1199, 0.3142, 0], ["O", "8j", 0.0664, 0.1588, 0], ["O", "16k", 0.1529, 0.3997, 0.1519]], "relaxed_in": "r²SCAN", "starting_structure": "a calculated one from the Materials Project"}, "values": {"sites": {"Y": {"Vzz_1e21_V_per_m2": 9.14, "asymmetry": 0.51}, "B1": {"Vzz_1e21_V_per_m2": -0.099, "asymmetry": 0.96, "Vzz_axis": "along b", "isotope": "11B", "quadrupole_coupling_size_MHz": 0.097, "highest_NQR_line_MHz": 0.055}, "B2": {"Vzz_1e21_V_per_m2": 2.87, "asymmetry": 0.37, "Vzz_axis": "at 88° to its shortest bond (to O)", "isotope": "11B", "quadrupole_coupling_size_MHz": 2.82, "highest_NQR_line_MHz": 1.44}, "O1": {"Vzz_1e21_V_per_m2": -4.66, "asymmetry": 0.78, "isotope": "17O", "quadrupole_coupling_size_MHz": 2.89, "highest_NQR_line_MHz": 0.791}, "O2": {"Vzz_1e21_V_per_m2": -10.2, "asymmetry": 0.83, "isotope": "17O", "quadrupole_coupling_size_MHz": 6.29, "highest_NQR_line_MHz": 1.71}}}, "ground_state": {"method": "r²SCAN", "program": "dft", "energy_above_hull_meV_per_atom": 0, "magnetic_order": "none"}, "notes_on_the_results": {"notes": ["By Löwdin's projections, B1's p orbital along the axis of Vzz holds 0.59 electrons, and the two across it 0.58 each on average; B2's p orbital along the axis of Vzz holds 0.47 electrons, and the two across it 0.64 each on average. These counts move charge from anions to cations, so they compare only between sites with like neighbours, and to about 0.03 electron. In our tests an imbalance of under 0.2 electron followed the gradient poorly.", "Where the asymmetry is near 1, Vzz's sign and axis say little.", "The remaining notes are on the crystal's structure and ground state.", "The crystal's relaxation began in space group C2/c with 20 atoms in the primitive cell, and ended within 0.03 Å of the higher symmetry of space group Ibam."]}, "run_times": {"this_property": ["r²SCAN single point with electric field gradients (20 atoms, 6×6×6 k-mesh): 6 s on 16 vCPUs (AMD EPYC).", "r²SCAN single point (20 atoms, 6×6×6 k-mesh): 11 s on 16 vCPUs (AMD EPYC).", "Together these used 4.5 vCPU-minutes."]}}